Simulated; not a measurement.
{"formula": "Ge(BF4)2", "space_group": "C2", "property": "band gap", "method": {"name": "HSE06, without phonons or spin–orbit coupling, but for the values that name the coupling", "program": "dft"}, "notes": ["HSE06's band edges were sought on its k-mesh, at points where the ground state's bands lie at or near their edges, and where its own levels pointed to a narrower gap. So a place that symmetry doesn't fix is usually taken from those bands, and is only rough.", "Coordinates of k are in the reciprocal axes of the conventional cell."], "structure": {"cell": {"a": 9.132, "b": 5.015, "c": 6.019, "beta": 112.21}, "sites": [["Ge", "2a", 0, 0, 0], ["B", "4c", 0.1973, 0.8234, 0.6903], ["F", "4c", 0.1269, 0.3123, 0.1818], ["F", "4c", 0.1367, 0.603, 0.7552], ["F", "4c", 0.1498, 0.0577, 0.7763], ["F", "4c", 0.1666, 0.8443, 0.4509]], "relaxed_in": "r²SCAN+rVV10", "starting_structure": "a guess, made by putting other elements into another crystal's structure, and relaxing or resizing it with learned potentials"}, "values": {"band_gap_eV": 7.29, "gap_type": "indirect", "valence_top_at": "near k = (1, 0.37, −0.49)", "conduction_bottom_at": "zone-boundary point k = (1, 0, 0)", "least_direct_gap_eV": 7.34, "least_direct_gap_at": "zone-boundary point k = (1, 0, 0)", "band_gap_with_spin_orbit_eV": 7.28}, "ground_state": {"method": "r²SCAN+rVV10", "program": "dft", "energy_above_hull_meV_per_atom": 1, "band_gap_eV": 6.22, "magnetic_order": "none"}, "notes_on_the_results": {"notes": ["The gap with spin–orbit coupling is HSE06's, less the 0.01 eV that the coupling takes from the gap in r²SCAN on this structure."], "on_the_method": {"known_error": "In our tests on 19 halides to which it gave over 6 eV, HSE06 was 2 eV narrower than the measured gap on average."}}, "run_times": {"this_property": ["HSE06 single point with band energies (11 atoms, 45 k-points, bands at 6 k-points): 13 s on 16 vCPUs (AMD EPYC).", "r²SCAN single point, 2 runs (11 atoms): 8 s (72 k-points) and 19 s (288 k-points) on 4 vCPUs (AMD EPYC).", "r²SCAN single point with band energies, 3 runs (11 atoms, 72 k-points): from 10 s (bands at 15 k-points) to 16 s (bands at 115 k-points) on 4 vCPUs (AMD EPYC), summing to 37 s.", "r²SCAN+SOC single point with band energies (11 atoms, 72 k-points, with a search for the band edges over many further k-points): 18 s on 16 vCPUs (AMD EPYC).", "Together these used 13 vCPU-minutes.", "Of these, the runs added for a study of the band edges with spin–orbit coupling (methods run: r²SCAN, r²SCAN+SOC) used 9.1 vCPU-minutes.", "A calculation may also rest on runs that weren't added for it."]}}